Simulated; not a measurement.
{"formula": "K2PtBr6", "space_group": "Fm-3m", "property": "dielectric response", "method": {"name": "r²SCAN perturbation theory for the field, and r²SCAN+rVV10 finite displacements for the vibrations, at 0 K", "program": "dft"}, "notes": ["In our tests on crystals that have gaps under 1.5 eV and no Pb or Bi, the electronic permittivity was up to 40% off.", "The indices and the reflectance, at normal incidence, hold well below the gap and above the vibrations, and the polarisability is by Clausius and Mossotti's relation.", "Tensors have x along a and y in the plane of a and b, and a Born tensor is that of the atom at its site's listed position, with a row for each direction of the field.", "The listed frequencies are harmonic, at Γ and transverse, with each degenerate set given once, and a negative one is imaginary. Stability away from Γ wasn't calculated.", "The values leave out spin–orbit coupling.", "The remaining notes are on the crystal's structure and ground state.", "In our tests on compounds of Rh, Ir, Pd, Pt or Au with oxygen or a halogen, the gap in r²SCAN+rVV10 was typically 30 to 50% narrower than HSE06's, which may itself be too wide."], "caution": "Some of these results are doubtful; see the notes after them.", "structure": {"cell": {"a": 10.227}, "sites": [["K", "8c", 0.25, 0.25, 0.25], ["Pt", "4a", 0, 0, 0], ["Br", "24e", 0.2422, 0, 0]], "relaxed_in": "r²SCAN+rVV10", "starting_structure": "a measured one from the Crystallography Open Database"}, "values": {"static_permittivity": null, "electronic_permittivity": 4.06, "ionic_permittivity": null, "refractive_index": 2.01, "principal_refractive_indices": [2.015, 2.015, 2.015], "birefringence": 0.0, "reflectance_below_the_gap": 0.113, "electronic_polarisability_Å3_per_formula_unit": 32.2, "static_permittivity_tensor": null, "electronic_permittivity_tensor": [[4.06, 0, 0], [0, 4.06, 0], [0, 0, 4.06]], "born_charges_e": [{"site": "K", "mean": 1.26}, {"site": "Pt", "mean": 1.11}, {"site": "Br", "mean": -0.6, "tensor": [[-1.51, 0, 0], [0, -0.15, 0], [0, 0, -0.15]]}], "infrared_active_frequencies_cm-1": [66, 122, 239], "permittivity_that_each_adds": null, "other_optical_frequencies_cm-1": [-27, 67, 84, 107, 192, 218], "highest_polar_longitudinal_frequency_cm-1": 244}, "measured": ["The measured highest infrared-active phonon that isn't an LO mode is 251 cm⁻¹, at room temperature, by infrared spectroscopy (Parker et al., Inorganic Chemistry, 2022).", "A measured frequency includes anharmonicity, which a harmonic one leaves out, and a mode that the measurement doesn't see can lie higher.", "Measured: highest zone-centre phonon 251 cm⁻¹ (cubic, powder, infrared and INS)."], "ground_state": {"method": "r²SCAN+rVV10", "program": "dft", "energy_above_hull_meV_per_atom": 0, "magnetic_order": "none"}, "notes_on_the_results": {"notes": ["The least direct gap is only 1.24 eV in r²SCAN+rVV10, whose gaps are usually too narrow, so the electronic permittivity and the figures that grow with it may be too large. In our tests r²SCAN's ε∞ was 7% above measurement in GaAs, but 29% in Cu₂O, whose band edge has d states.", "The static permittivity is too unsure to count as a result. A vibration at Γ is imaginary, at 27i cm⁻¹, so in r²SCAN+rVV10 the crystal would distort, unless zero-point motion or heat holds it. The ions' response holds only at a minimum. Moving the atoms along the vibration at 27i cm⁻¹ would lower the space group to I4/m, R-3 or C2/m, or further, depending on how its components are combined. As calculated, the static permittivity would be 8.16.", "The lowest optical vibration's kinetic energy is 100% Br, and the highest one's 51% Pt and 49% Br.", "The structure's symmetry forbids piezoelectricity."], "on_the_method": {"known_error": "In our tests against measurements, in r²SCAN, electronic permittivities under 5, in transition metals' compounds, were typically 10% off (4 crystals)."}}, "run_times": {"this_property": ["r²SCAN+rVV10 finite-difference Γ-point phonons with their ground state, 2 runs (9 atoms): 25 s (5×5×5 k-mesh) and 45 s (7×7×7 k-mesh) on 16 vCPUs (Intel Xeon).", "r²SCAN DFPT permittivity and Born charges with their ground state (9 atoms, 5×5×5 k-mesh, further k-points of its own for the field's response): 16 s on 16 vCPUs (AMD EPYC).", "Together these used 23 vCPU-minutes."]}}